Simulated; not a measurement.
{"formula": "Ba2GeSb4S10", "space_group": "P4_2/mbc", "property": "point defect", "of": {"defect": "N on S's site", "site": ["S", "16i", 0.0192, 0.1531, 0.3492]}, "method": {"name": "HSE06 supercell at one k-point, with the atoms held where r²SCAN+rVV10 left them after a search in PBEsol, and corrected for its size", "program": "VASP 6.6.1, with our DFT code for the band gap and the permittivities, and pydefect 0.10.1 for the correction"}, "notes": ["Charges from +1 to −1 were calculated, in a supercell of 68 atoms whose images lie 11.4 Å apart. There, at one mean-value k-point, away from Γ, VASP relaxed 13 defect structures with PBEsol, and then, with r²SCAN+rVV10, the best at each charge that the defect held. A relaxation stops, often at its first step in the second functional, once it is predicted to gain under 4 meV more in the first or 8 meV in the second, and that gain is counted. One that runs out of steps may have up to 50 meV left. The size correction (after Kumagai and Oba) uses a static permittivity of 18 to 26 by axis. Of three sites it is on the one that is lowest at a charge of −1, by 0.01 and 0.24 eV in PBEsol. Its other charges were started only there, and on another site its levels may differ.", "Only the nearest neighbours are listed, so longer bonds may be left out.", "The remaining notes are on the crystal's structure and ground state.", "The gap in r²SCAN+rVV10 is typically 20 to 30% too narrow, by our tests."], "caution": "Some of these results are doubtful; see the notes after them.", "values": {"host_band_gap_eV": 1.85, "stable_charges": null, "transition_levels": [{"charges": "+1/-1", "above_valence_band_eV": null, "below_conduction_band_eV": null}]}, "structure": {"cell": {"a": 11.393, "c": 13.569}, "sites": [["Ba", "8g", 0.2334, 0.7334, 0.25], ["Ge", "4b", 0, 0, 0.25], ["Sb", "8h", 0.039, 0.845, 0], ["Sb", "8h", 0.1309, 0.4126, 0], ["S", "8h", 0.2306, 0.7437, 0], ["S", "16i", 0.0192, 0.1531, 0.3492], ["S", "16i", 0.021, 0.3185, 0.1335]], "relaxed_in": "r²SCAN+rVV10", "starting_structure": "a measured one from the Crystallography Open Database"}, "ground_state": {"method": "r²SCAN+rVV10", "program": "our DFT code", "energy_above_hull_meV_per_atom": 0, "magnetic_order": "none"}, "notes_on_the_results": {"notes": ["VASP then ran HSE06 on two of the defect's structures and on the perfect cell, with the atoms held. Those are the states that were stable in r²SCAN or might become so, and the hybrid hasn't tested any other charge. The valence-band top is the perfect cell's highest level, moved by r²SCAN's step from its k-point to the true top, and the gap of 1.9 eV is HSE06's by our DFT code. These values leave out spin–orbit coupling, which hardly changes the ground state's gap.", "As the Fermi level rises through the gap, the defect's charge seems to go from +1 to −1. (+1/−1) isn't settled: at a charge of 0, the search for a trapped hole found only one that has at most a quarter of its orbital on any one atom, and whose depth this method can't give. Such a carrier can still be a small polaron that one atom shares with its neighbours. By r²SCAN or r²SCAN+rVV10, with the self-interaction taken out, most that we examined had over two thirds of their orbital on seven atoms. Whatever that state's energy, the charges +1 and −1 cross 0.42 eV above the valence-band top and 1.44 eV below the conduction-band bottom, so the acceptor level is at least that deep. The charge of +1 may not be stable at all, since the state at a charge of 0 may lie lower.", "Counting from the valence-band top, the study from r²SCAN+rVV10's energies, in the same gap, has (+1/−1) unsettled at 0.36 eV.", "At a charge of −1, it has 1 Ge at 1.83 Å and 1 Sb at 2.07 Å, where S had 1 Ge at 2.21 Å and 1 Sb at 2.88 Å, and lies 0.6 Å off the site. At a charge of +1, it has 1 S at 1.72 Å and 1 Ge at 1.90 Å, where S had 1 Ge at 2.21 Å and 1 Sb at 2.88 Å (of which 1 Sb is now 4.23 Å away), and lies 1.3 Å off the site.", "At a charge of +1, HSE06 leaves a force of 0.8 eV/Å, net of any in the perfect cell, on an atom, so that state might gain up to some tenths of an eV by relaxing."], "on_the_method": {"known_error": "Only two deep acceptors' levels were checked, which were 0.06 and 0.13 eV deeper than measured."}}, "run_times": {"this_property": ["Our DFT code, r²SCAN single point, 2 runs (68 atoms): 13 s (8 k-points) and 27 s (36 k-points) on 16 vCPUs (AMD EPYC).", "Our DFT code, r²SCAN single point with band energies, 3 runs (68 atoms): from 19 s (8 k-points, bands at 3 k-points) to 44 s (8 k-points, bands at 21 k-points) on 16 vCPUs (AMD EPYC), summing to 94 s.", "Our DFT code, HSE06 single point (68 atoms, 2 k-points): 6.5 min on 32 vCPUs (AMD EPYC).", "Our DFT code, r²SCAN DFPT Γ-point phonons, permittivity and Born charges with their ground state (68 atoms, 3×3×3 k-mesh, further k-points of its own for the field's response): 12 min on 16 vCPUs (AMD EPYC).", "pydefect, finite-size charge corrections, 18 runs: 2 to 4 s each on 4 vCPUs, summing to 44 s.", "Its runs, timed or not, include those on the perfect crystal, and the semilocal search for the defect's structures."]}}